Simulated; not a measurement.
{"material": "amorphous SiO₂/largely crystalline HfO₂ with an oxide layer of 50% B and 50% Sr", "family": "dipole layers between amorphous silica and largely crystalline hafnia", "design": {"dopant": "B", "codopant": "Sr", "share": 50}, "added_cations_1e14_per_cm2": {"B": 3.63, "Sr": 3.63}, "method": "Learned potentials made this structure. NEP89 quenched the two films, and PET-MAD relaxed them, and then, with every mass set to 25 u, melted the middle of the stack at 5000 K, held it at 3200 K for 4.5 ps, cooled it to 1400 K in 9 ps and then to 100 K, and relaxed it. r²SCAN at 500 eV (PAW, Γ point, dipole correction) then relaxed it for up to 12 steps, towards 0.12 eV/Å. Atoms tagged 0 stayed where the potentials put them, and those tagged 2 moved as one body. The undoped stacks' and crystalline oxides' values were calculated beforehand in the DFT code, with the same PAW files. A threshold shift is the vacuum step of a blank, which is the same stack with a layer of HfO₂, less this stack's.", "check_against_measurements": "This method missed its check: for six elements, differences between mean shifts were 0.32 V off, where 0.25 was allowed and predicting no change gives 0.44. That supports a large change's direction, and not its size. The other quantities are unchecked. No measured shift was compared for B. Measured with Sr alone, in other stacks: the most negative of five caps of unknown dose (Kirsch et al., Applied Physics Letters, 2008), whose shifts were 0.25 to 0.6 V in size (Sivasubramani et al., VLSI Symposium 2007).", "limits": "There is no silicon channel, gate metal or fixed charge, and the layer was put at the interface by hand. The potentials have no explicit long-range electrostatics. PET-MAD's energies favour large dipoles more than r²SCAN's do, so it probably exaggerates differences between layers. The slab's free faces can set its gap. The melt's height is fixed by an assumed volume for each oxide, which the added thickness mostly repeats.", "note": "This is one small glass. Its step scatters from glass to glass by 0.6 to 1.2 V, depending on the layer, so only the mean of many is a prediction. A state's shares are as the DFT code divides it among the atoms, and another division would give other shares.", "zero_of_the_shifts": "The blank only adds HfO₂ to HfO₂, which should shift nothing, yet its vacuum step lies 0.26 ± 0.05 V from that of the stack with no layer, for an unknown cause. So the zero of these shifts is unsure by about that much, and those from the blank were mostly more negative than the measured ones.", "threshold_shift_of_all_cells_V": {"mean": -0.779, "standard_error": 0.09, "cells": 127, "mean_from_the_stack_with_no_layer": -0.516}, "r2SCAN": {"vacuum_step_hafnia_less_silica_eV": -0.057, "slab_gap_eV": 4.242, "highest_filled_state_shares": {"O": 0.95, "Si": 0.0, "Hf": 0.04, "Sr": 0.01, "B": 0.01}, "lowest_empty_state_shares": {"O": 0.68, "Si": 0.18, "Hf": 0.1, "Sr": 0.03, "B": 0.01}, "threshold_shift_V": -1.437, "largest_force_left_eV_per_angstrom": 0.118, "dopants": {"B": {"effective_coordination_number": 3.19, "oxygen_bond_angstrom": 1.396, "share_of_its_oxygens_on_Si": 0.0, "share_of_its_oxygens_on_Hf": 0.6}, "Sr": {"effective_coordination_number": 5.1, "oxygen_bond_angstrom": 2.509, "share_of_its_oxygens_on_Si": 0.05, "share_of_its_oxygens_on_Hf": 0.79}}, "Si_O_Si_bridges": 47, "oxygens_on_one_Si": 2, "O_O_bonds": 0}, "HSE06_on_that_structure": {"vacuum_step_hafnia_less_silica_eV": -0.104, "slab_gap_eV": 5.185}, "structure_from_the_learned_potentials": {"cell_angstrom": [10.5, 10.5, 29.0], "elements": "O Si Si O O Si Si O O Si O O Si O O O O O Si O O O O O O O O O Si O O Si O O O Si Si O O O Si O O O Si O O Si O O Si Si Si O Si O O O O Si O O Si Si Si O Si Si O O O O Hf Hf O Hf Hf O O O Hf Hf O O O O O O O O O O Hf O O O Hf Hf Hf O O O O O O Hf O Hf O O O O O O O O O Hf Hf Hf O O O Hf O O O Hf O O Hf Hf Hf O O Hf O O Hf O O Hf O Hf Sr Sr B O B O O B O O O O O O Sr Sr O B", "tags": "100010111110100100110000101010101110111100001000010111000110101000100110121112112212122212122221121221112221121211222221211111121211212222111122111111111111111111", "positions_angstrom": [[10.362, 0.088, 10.013], [2.773, 7.508, 6.138], [5.548, 6.995, 6.942], [3.584, 1.217, 7.883], [2.334, 2.659, 9.527], [3.217, 6.475, 8.648], [10.339, 5.029, 10.654], [2.911, 2.616, 12.033], [4.382, 8.664, 11.734], [4.965, 9.674, 12.868], [8.25, 2.543, 9.245], [2.497, 7.604, 7.737], [2.74, 0.993, 12.028], [8.548, 8.969, 5.98], [0.393, 4.509, 6.716], [10.302, 8.917, 12.106], [6.854, 7.806, 7.454], [10.115, 5.268, 9.079], [3.528, 1.548, 9.417], [4.008, 4.445, 10.38], [9.142, 8.653, 8.55], [6.147, 5.694, 6.18], [2.276, 0.732, 5.75], [8.913, 0.657, 7.517], [1.338, 4.548, 11.033], [10.33, 0.14, 5.372], [1.154, 0.634, 12.299], [8.212, 4.478, 7.424], [10.322, 10.491, 11.629], [4.796, 1.503, 5.6], [9.188, 4.042, 11.206], [2.027, 4.667, 6.67], [3.161, 6.836, 10.23], [8.909, 0.508, 12.153], [3.137, 0.431, 10.524], [0.05, 9.358, 8.97], [5.302, 3.784, 9.623], [3.75, 0.282, 13.078], [6.292, 10.401, 12.286], [1.963, 7.604, 12.281], [6.69, 4.342, 6.881], [7.545, 0.778, 5.256], [4.416, 7.71, 5.985], [2.776, 3.269, 6.26], [7.427, 0.679, 11.487], [5.593, 3.934, 8.023], [2.401, 5.958, 5.702], [9.656, 5.201, 7.532], [9.346, 6.672, 6.921], [7.22, 2.272, 11.646], [8.824, 0.057, 5.985], [2.632, 3.636, 10.785], [0.644, 7.741, 11.345], [0.869, 8.241, 9.833], [1.202, 10.078, 6.078], [2.55, 5.073, 8.158], [4.798, 6.534, 8.302], [10.199, 6.443, 11.428], [4.974, 2.192, 9.84], [6.364, 1.635, 6.013], [6.643, 4.36, 10.336], [6.475, 1.238, 7.596], [7.864, 3.33, 10.622], [3.366, 1.736, 6.367], [7.773, 1.135, 8.579], [0.888, 9.844, 7.668], [3.518, 7.289, 11.763], [8.456, 7.984, 7.246], [6.737, 3.186, 5.768], [4.256, 6.381, 12.863], [7.439, 0.228, 9.902], [1.851, 8.677, 5.484], [4.393, 2.654, 19.621], [4.536, 2.18, 23.318], [6.266, 10.009, 20.004], [7.871, 3.629, 19.431], [0.976, 8.67, 19.618], [2.785, 1.031, 23.742], [8.278, 5.316, 18.001], [3.698, 6.591, 15.942], [2.783, 10.097, 22.215], [6.288, 10.095, 22.213], [0.875, 6.991, 16.297], [4.535, 3.432, 21.736], [10.425, 7.048, 18.985], [6.288, 8.723, 23.683], [9.786, 8.722, 23.694], [8.046, 8.684, 21.731], [2.58, 9.293, 15.341], [2.783, 6.284, 23.743], [5.624, 7.44, 19.252], [4.536, 0.708, 21.927], [9.783, 4.842, 22.219], [8.035, 5.96, 21.923], [6.286, 1.03, 23.741], [6.334, 2.217, 19.981], [10.308, 5.744, 17.448], [4.535, 7.43, 23.315], [4.499, 5.856, 19.512], [1.027, 8.684, 21.731], [8.038, 3.434, 21.734], [8.632, 1.845, 18.751], [9.926, 9.756, 20.013], [6.233, 4.89, 20.131], [1.034, 0.711, 21.926], [2.782, 4.843, 22.221], [4.534, 5.957, 21.928], [1.239, 3.714, 19.645], [4.363, 4.208, 18.354], [6.287, 3.472, 23.689], [1.273, 9.324, 17.761], [8.037, 0.711, 21.923], [3.486, 0.851, 16.28], [9.789, 4.303, 20.023], [1.034, 3.433, 21.739], [2.781, 8.723, 23.683], [6.285, 6.282, 23.742], [8.037, 2.178, 23.316], [6.285, 4.844, 22.218], [5.161, 6.706, 14.699], [4.536, 8.682, 21.731], [9.47, 4.642, 15.801], [2.744, 4.91, 20.192], [6.844, 0.874, 18.485], [6.786, 3.162, 17.613], [1.164, 4.371, 17.766], [2.438, 2.193, 19.558], [8.037, 7.43, 23.314], [4.646, 0.943, 18.443], [9.781, 3.47, 23.692], [7.052, 9.239, 15.904], [2.598, 7.992, 16.93], [1.032, 7.431, 23.315], [2.747, 9.771, 20.152], [9.782, 6.278, 23.743], [9.786, 10.092, 22.216], [9.785, 1.027, 23.744], [1.033, 5.959, 21.927], [4.512, 9.132, 19.45], [7.786, 9.636, 17.759], [8.774, 9.631, 15.234], [7.278, 4.502, 16.303], [2.785, 3.473, 23.694], [1.034, 2.177, 23.321], [0.303, 8.663, 14.556], [8.036, 7.842, 19.473], [4.542, 0.26, 17.073], [3.077, 7.381, 18.875], [9.26, 3.331, 15.367], [5.637, 4.841, 15.202], [5.903, 0.403, 16.549], [0.984, 2.092, 15.153], [10.139, 2.279, 15.495], [5.444, 8.881, 14.21], [4.288, 9.325, 17.41], [6.812, 7.229, 15.808], [7.972, 3.078, 15.071], [1.28, 0.703, 15.358], [3.396, 3.985, 16.096], [9.948, 0.35, 17.322], [1.828, 2.984, 14.757], [2.521, 0.126, 15.646]]}, "structure_after_r2SCAN": {"cell_angstrom": [10.5, 10.5, 29.0], "elements": "O Si Si O O Si Si O O Si O O Si O O O O O Si O O O O O O O O O Si O O Si O O O Si Si O O O Si O O O Si O O Si O O Si Si Si O Si O O O O Si O O Si Si Si O Si Si O O O O Hf Hf O Hf Hf O O O Hf Hf O O O O O O O O O O Hf O O O Hf Hf Hf O O O O O O Hf O Hf O O O O O O O O O Hf Hf Hf O O O Hf O O O Hf O O Hf Hf Hf O O Hf O O Hf O O Hf O Hf Sr Sr B O B O O B O O O O O O Sr Sr O B", "tags": "100010111110100100110000101010101110111100001000010111000110101000100110121112112212122212122221121221112221121211222221211111121211212222111122111111111111111111", "positions_angstrom": [[10.313, 0.091, 9.998], [2.773, 7.508, 6.138], [5.548, 6.995, 6.942], [3.584, 1.217, 7.883], [2.346, 2.712, 9.506], [3.217, 6.475, 8.648], [10.327, 5.045, 10.66], [2.879, 2.659, 12.021], [4.33, 8.66, 11.612], [4.82, 9.661, 12.794], [8.257, 2.534, 9.248], [2.497, 7.604, 7.737], [2.663, 1.04, 11.996], [8.548, 8.969, 5.98], [0.393, 4.509, 6.716], [10.264, 8.936, 12.098], [6.854, 7.806, 7.454], [10.115, 5.268, 9.079], [3.518, 1.579, 9.411], [4.022, 4.468, 10.374], [9.142, 8.653, 8.55], [6.147, 5.694, 6.18], [2.276, 0.732, 5.75], [8.913, 0.657, 7.517], [1.338, 4.594, 11.017], [10.33, 0.14, 5.372], [1.082, 0.713, 12.229], [8.212, 4.478, 7.424], [10.273, 10.507, 11.619], [4.796, 1.503, 5.6], [9.191, 4.032, 11.202], [2.027, 4.667, 6.67], [3.111, 6.811, 10.204], [8.839, 0.456, 12.165], [3.081, 0.471, 10.497], [0.05, 9.358, 8.97], [5.307, 3.793, 9.628], [3.655, 0.297, 13.022], [6.206, 10.36, 12.283], [1.935, 7.63, 12.242], [6.69, 4.342, 6.881], [7.545, 0.778, 5.256], [4.416, 7.71, 5.985], [2.776, 3.269, 6.26], [7.355, 0.655, 11.502], [5.593, 3.934, 8.023], [2.401, 5.958, 5.702], [9.656, 5.201, 7.532], [9.346, 6.672, 6.921], [7.207, 2.259, 11.652], [8.824, 0.057, 5.985], [2.632, 3.682, 10.775], [0.613, 7.761, 11.355], [0.854, 8.246, 9.837], [1.202, 10.078, 6.078], [2.55, 5.073, 8.158], [4.798, 6.534, 8.302], [10.158, 6.462, 11.428], [4.97, 2.204, 9.841], [6.364, 1.635, 6.013], [6.66, 4.352, 10.324], [6.475, 1.238, 7.596], [7.865, 3.313, 10.629], [3.366, 1.736, 6.367], [7.773, 1.135, 8.579], [0.888, 9.844, 7.668], [3.458, 7.297, 11.714], [8.456, 7.984, 7.246], [6.737, 3.186, 5.768], [4.12, 6.333, 12.795], [7.404, 0.235, 9.902], [1.851, 8.677, 5.484], [3.463, 2.494, 19.531], [3.535, 1.959, 23.268], [5.278, 9.798, 19.958], [6.918, 3.429, 19.469], [0.002, 8.471, 19.548], [1.784, 0.811, 23.692], [7.339, 4.996, 17.952], [2.882, 6.527, 15.797], [1.782, 9.876, 22.164], [5.288, 9.875, 22.163], [-0.004, 6.755, 16.212], [3.535, 3.212, 21.686], [9.428, 6.863, 18.883], [5.287, 8.502, 23.633], [8.785, 8.501, 23.644], [7.046, 8.464, 21.681], [1.698, 9.12, 15.244], [1.783, 6.063, 23.693], [4.639, 7.246, 19.197], [3.535, 0.487, 21.877], [8.782, 4.621, 22.169], [7.034, 5.74, 21.873], [5.286, 0.81, 23.691], [5.372, 2.002, 20.005], [9.354, 5.555, 17.361], [3.534, 7.21, 23.265], [3.507, 5.673, 19.478], [0.027, 8.464, 21.681], [7.037, 3.214, 21.684], [7.719, 1.709, 18.757], [8.976, 9.57, 19.948], [5.218, 4.661, 20.073], [0.034, 0.491, 21.876], [1.781, 4.623, 22.171], [3.533, 5.737, 21.878], [0.254, 3.506, 19.608], [3.373, 4.075, 18.263], [5.286, 3.252, 23.639], [0.312, 9.103, 17.66], [7.037, 0.49, 21.872], [2.622, 0.671, 16.182], [8.812, 4.14, 20.02], [0.034, 3.212, 21.689], [1.78, 8.503, 23.632], [5.285, 6.062, 23.691], [7.037, 1.957, 23.266], [5.285, 4.624, 22.168], [4.521, 6.612, 14.78], [3.536, 8.462, 21.681], [8.522, 4.472, 15.69], [1.737, 4.723, 20.131], [5.918, 0.715, 18.489], [5.756, 2.835, 17.631], [0.164, 4.168, 17.717], [1.504, 2.032, 19.493], [7.036, 7.21, 23.264], [3.708, 0.784, 18.382], [8.78, 3.249, 23.642], [6.28, 9.156, 15.94], [1.699, 7.823, 16.853], [0.031, 7.21, 23.265], [1.752, 9.561, 20.089], [8.782, 6.058, 23.693], [8.785, 9.872, 22.166], [8.784, 0.806, 23.694], [0.032, 5.738, 21.877], [3.535, 8.941, 19.41], [6.97, 9.555, 17.792], [7.996, 9.588, 15.269], [6.367, 4.123, 16.336], [1.784, 3.252, 23.644], [0.034, 1.957, 23.271], [-0.622, 8.508, 14.564], [7.047, 7.684, 19.415], [3.635, 0.085, 17.029], [2.097, 7.19, 18.791], [8.412, 3.131, 15.329], [4.819, 4.72, 15.241], [5.015, 0.203, 16.547], [0.197, 1.952, 15.012], [9.388, 2.177, 15.454], [5.031, 8.815, 14.153], [3.339, 9.162, 17.369], [6.053, 7.162, 15.956], [7.134, 2.723, 15.12], [0.452, 0.56, 15.198], [2.431, 3.992, 16.003], [9.107, 0.287, 17.332], [1.039, 2.829, 14.56], [1.664, -0.044, 15.532]]}, "run_times": ["melt and quench of 2 cells with the learned potential PET-MAD, 64 runs (162 atoms): 2,868 to 6,389 s each on 4 vCPUs (AMD EPYC).", "r²SCAN relaxation, 128 runs (162 atoms): 114 to 1,656 s each on 16 vCPUs (AMD EPYC, Intel Xeon).", "HSE06 single point, 4 runs (162 atoms): 556 to 766 s each on 16 vCPUs (AMD EPYC, Intel Xeon)."]}